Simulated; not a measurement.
{"formula": "FeSeS", "space_group": "Pmn2_1", "property": "electronic permittivity and Born charges", "method": {"name": "HSE06 perturbation theory, with the ions held, on the structure from r²SCAN", "program": "dft", "known_error": "In our tests of HSE06 on 19 crystals without moments, the electronic permittivity was typically 2% from the measured one, and at worst 35% too low."}, "notes": ["The indices and the reflectance, at normal incidence, hold well below the gap and above the vibrations, and the polarisability is by Clausius and Mossotti's relation. A single permittivity is a mean over directions, and the single index and the reflectance follow from the mean electronic permittivity. The principal indices are listed lowest first, and the birefringence is their spread.", "Tensors have x along a and y in the plane of a and b, and a Born tensor is that of the atom at its site's listed position, with a row for each direction of the field.", "The structure's stability wasn't tested in HSE06."], "caution": "Some of these results are doubtful; see the notes after them.", "values": {"electronic_permittivity": 11.4, "refractive_index": 3.37, "principal_refractive_indices": [3.124, 3.392, 3.586], "birefringence": 0.461, "reflectance_below_the_gap": 0.294, "electronic_polarisability_Å3_per_formula_unit": 8.31, "electronic_permittivity_tensor": [[9.76, 0, 0], [0, 11.5, 0], [0, 0, 12.9]], "born_charges_e": [{"site": "Fe", "mean": -2.34, "tensor": [[-1.61, 0, 0], [0, -2.78, -0.74], [0, -0.12, -2.63]]}, {"site": "Se", "mean": 1.25, "tensor": [[0.93, 0, 0], [0, 1.32, -0.78], [0, -0.43, 1.51]]}, {"site": "S", "mean": 1.09, "tensor": [[0.68, 0, 0], [0, 1.46, -0.39], [0, -0.49, 1.12]]}]}, "structure": {"cell": {"a": 3.482, "b": 5.588, "c": 4.611}, "sites": [["Fe", "2a", 0, 0.2378, 0], ["Se", "2a", 0, 0.6264, 0.201], ["S", "2a", 0, 0.8806, 0.785]], "relaxed_in": "r²SCAN", "starting_structure": "a calculated one from the Open Quantum Materials Database"}, "ground_state": {"method": "r²SCAN", "program": "dft", "energy_above_hull_meV_per_atom": 32, "magnetic_order": "none"}, "notes_on_the_results": {"notes": ["Where the gap without exact exchange is narrow or closed, as it is here, HSE06's electronic permittivity can be far off.", "The remaining notes are on the crystal's structure and ground state.", "Another structure of this formula, one from Alexandria in space group P2_1/c, lies 5 meV per atom below the crystal.", "At its size, the gap in r²SCAN is typically 20 to 40% too narrow, by our tests, and can be under half the real one."]}, "run_times": {"this_property": ["HSE06 single point (6 atoms, 90 k-points): 12 s on 16 vCPUs (AMD EPYC).", "HSE06 DFPT permittivity and Born charges with their ground state (6 atoms, 90 k-points, further k-points of its own for the field's response): 35 s on 16 vCPUs (AMD EPYC).", "Together these used 13 vCPU-minutes."]}}